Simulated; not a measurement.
{"formula": "Sc3Ag2In4", "space_group": "C2/m", "property": "orbital make-up of the electronic states", "method": {"name": "r²SCAN, with Löwdin's projections of the states", "program": "our DFT code", "known_error": "In our tests on 61 crystals, our DFT code and VASP agreed within 0.05 eV on a centre and 1 point on a share nine times in ten, but another choice of orbitals often changes a share by 10 to 60% of itself, and typically moves a centre by 0.1 eV, or by 0.3 for an early metal's d and 0.7 for a metal's p."}, "notes": ["Our DFT code projects the states on free atoms' orbitals, made orthogonal by Löwdin's method, and our own script averages over energy, so counts and shares are approximate.", "A shell's centre is the mean energy of the middle 80% of its filled states, over all its element's atoms, and its marks are the means around their 10% and 90% points. Its count includes its share of the bonds, so a formally empty shell has one too.", "Energies are from the Fermi level, and states are counted down to −12 eV, or −17 for Sc 3d, In 5s and In 5p. A shell may have gaps between its marks, so its centre is a mean and needn't be a level. Weight in a distant band can pull a mark far out, and the centre too.", "Densities of states are of both spins, and are converged to about 5%, except beside narrow peaks and in dips. Those at the Fermi level are averaged over about 0.1 eV, so beside a steep edge they take in its tail.", "The rest of the states lies in shells that aren't named, such as most elements' outer s, or in no orbital, as between the atoms. Most metals' empty p shells aren't projected on, so their neighbours' counts and shares take in part of that weight.", "The d shell of Sc is wide enough to take in part of the neighbours' states, so its weight in the filled states and at the Fermi level can be too high.", "These states are calculated without spin–orbit coupling, which would split In 5p."], "caution": "The crystal's structure or ground state is in some doubt; see the notes after the results.", "values": {"filled_shells": {"Sc 3d": {"electrons_per_atom": 1.9, "centre_eV": -1.52, "lower_mark_eV": -5.2, "upper_mark_eV": -0.2}, "Ag 4d": {"electrons_per_atom": 9.7, "centre_eV": -5.28, "lower_mark_eV": -5.9, "upper_mark_eV": -4.5}, "In 5s": {"electrons_per_atom": 1.2, "centre_eV": -6.13, "lower_mark_eV": -8.4, "upper_mark_eV": -2.3}, "In 5p": {"electrons_per_atom": 2.5, "centre_eV": -2.84, "lower_mark_eV": -6.5, "upper_mark_eV": -0.7}}, "states_at_the_fermi_level_per_eV_per_atom": 0.5, "mean_states_per_eV_per_atom_in_ranges_from_the_fermi_level": {"−1.5 to 0 eV": 0.53, "−0.3 to 0 eV": 0.55, "0 to 0.3 eV": 0.46, "0 to 1.5 eV": 0.66}, "shares_at_the_fermi_level_percent": {"Sc 3d": 63, "In 5p": 25, "Ag 4d": 3, "In 5s": 2, "the rest": 7}, "states_at_the_fermi_level_per_eV_per_atom_of_its_element": {"Sc 3d": 0.95, "Ag 4d": 0.062, "In 5s": 0.024, "In 5p": 0.29}}, "structure": {"cell": {"a": 10.519, "b": 4.781, "c": 8.879, "beta": 120.16}, "sites": [["Sc", "2a", 0, 0, 0], ["Sc", "4i", 0.3351, 0, 0.3364], ["Ag", "4i", 0.3898, 0, 0.7189], ["In", "4i", 0.0568, 0, 0.3845], ["In", "4i", 0.2775, 0, 0.9348]], "relaxed_in": "r²SCAN", "starting_structure": "a calculated one from the Alexandria database"}, "ground_state": {"method": "r²SCAN", "program": "our DFT code", "energy_above_hull_meV_per_atom": 30, "magnetic_order": "ferromagnetic", "kind_of_order_is_decided_in_this_method": false}, "notes_on_the_results": {"notes": ["Within 1.5 eV of the Fermi level the density of states, per eV and atom and averaged over about 0.1 eV, is highest (1.21) at the upper end of that range. Within 1.5 eV of the Fermi level it is lowest (0.45) at +0.15 eV.", "The remaining notes are on the crystal's structure and ground state.", "The magnetic order is undecided, since the lowest states are too close to rank with confidence. DFT often gives a metal weak moments that the real one lacks, so this one's may not be real."]}, "run_times": {"this_property": ["Our DFT code, r²SCAN single point with density of states (9 atoms, 9×9×9 k-mesh, 16×16×16 k-mesh for the density of states, spin-polarised): 3.1 min on 16 vCPUs (AMD EPYC)."]}}